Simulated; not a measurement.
{"material": "amorphous W₇₄Ni₂₆", "nominal_atomic_percent": {"Ni": 26.0, "W": 74.0}, "how_its_cells_were_made": "The learned potential PET-MAD-S 1.6 cooled 6 melts of about 100 atoms (starting temperature 2700 to 3100 K) at 22 to 65 K/ps, with its pressure corrected to DFT's, to 45% of their starting temperature, and then to 300 K in a few ps. VASP, in r²SCAN at one k-point, without spin, then relaxed each glass's atoms and volume at 0 K. So fast a quench leaves more disorder than a real glass has, and the composition may really crystallise or unmix.", "cell": "Number 4 of 6. One cell's values scatter about the glass's.", "atoms_in_the_cell": {"Ni": 26, "W": 74}, "structure": {"method": "A learned potential's quench, relaxed in r²SCAN by VASP.", "cubic_cell_side_angstrom": 11.402, "positions_angstrom": {"Ni": [[9.86, 10.59, 9.4], [11.3, 11.37, 7.72], [4.66, 10.07, 7.96], [0.04, 4.91, 6.56], [5.39, 3.84, 1.14], [5.88, 6.2, 5.03], [0.36, 8.69, 1.0], [3.03, 8.5, 8.54], [9.73, 5.54, 10.48], [1.72, 1.45, 6.41], [6.54, 2.5, 11.03], [1.79, 10.85, 4.96], [8.83, 4.31, 2.91], [6.49, 5.28, 2.69], [3.7, 7.26, 4.78], [8.83, 2.64, 0.01], [0.7, 8.72, 8.8], [4.3, 4.04, 8.21], [0.29, 1.28, 4.24], [0.68, 9.11, 6.66], [4.21, 7.76, 1.37], [3.12, 9.1, 6.19], [0.91, 2.36, 2.05], [3.23, 3.07, 1.63], [6.1, 2.55, 8.74], [9.16, 2.18, 4.64]], "W": [[8.92, 0.06, 6.73], [8.04, 3.99, 9.43], [2.41, 3.01, 4.52], [10.3, 8.85, 3.12], [7.61, 0.36, 0.71], [6.86, 3.92, 4.68], [9.17, 4.83, 5.4], [8.23, 2.79, 7.06], [8.09, 9.41, 4.98], [3.59, 5.53, 0.45], [8.88, 11.31, 3.45], [10.59, 4.16, 1.04], [6.57, 4.96, 7.32], [10.39, 7.36, 5.57], [1.48, 3.68, 10.96], [0.61, 6.27, 0.21], [2.22, 10.74, 7.68], [9.66, 8.87, 7.6], [5.43, 9.75, 0.81], [3.93, 4.93, 5.87], [0.8, 10.48, 10.53], [10.85, 2.32, 6.64], [2.67, 9.99, 1.31], [9.88, 10.3, 0.66], [10.79, 10.51, 5.19], [6.41, 0.42, 7.32], [0.41, 11.09, 2.26], [1.61, 4.7, 2.21], [9.93, 1.81, 2.15], [9.43, 5.77, 7.89], [3.99, 2.87, 10.42], [7.8, 9.21, 2.09], [2.11, 7.33, 2.31], [7.67, 6.97, 9.49], [3.05, 5.91, 9.35], [5.2, 2.66, 6.32], [6.51, 7.11, 0.77], [1.42, 1.54, 9.14], [8.25, 6.82, 3.56], [10.39, 8.02, 10.23], [5.57, 9.28, 5.69], [9.29, 7.19, 0.99], [4.88, 1.06, 0.93], [7.27, 2.36, 2.42], [1.85, 3.76, 7.83], [3.89, 1.34, 8.15], [7.69, 4.82, 0.57], [5.01, 7.19, 7.47], [10.82, 6.21, 3.15], [7.79, 9.34, 10.67], [5.66, 5.16, 10.02], [1.27, 8.39, 4.46], [0.49, 5.95, 8.92], [2.35, 8.05, 10.85], [4.15, 0.27, 5.45], [5.84, 7.97, 3.35], [2.85, 0.79, 3.06], [11.01, 1.46, 11.14], [7.68, 7.25, 6.36], [7.11, 9.39, 8.06], [8.41, 1.12, 9.43], [4.85, 2.54, 3.52], [11.12, 3.7, 4.0], [5.06, 8.27, 10.02], [1.63, 5.66, 4.68], [3.46, 10.81, 10.16], [3.7, 9.54, 3.65], [2.06, 6.83, 6.93], [2.21, 1.13, 0.42], [6.92, 1.03, 4.92], [5.88, 11.02, 3.04], [10.55, 3.41, 9.02], [4.09, 5.29, 3.12], [5.92, 0.08, 9.87]]}}, "density": {"method": "The volume that VASP's r²SCAN gave after the learned potential's quench.", "known_error": "Against 31 measured amorphous metals it was 3% high on average, and its root-mean-square error in a change was 9%.", "g_per_cm3": 17.0}, "resistivity": {"method": "Calculated by the Kubo–Greenwood formula, in r²SCAN without spin, by our plane-wave PAW DFT code, at 500 eV on a shifted 3×3×3 mesh. The formula's delta function is broadened to a half-width of 0.1 eV at 1/e of its height. The conductivity is averaged over the axes. The structure is VASP's relaxed one, with no thermal motion, so the temperature enters only by the Fermi function. Spin–orbit coupling, localisation beyond the cell, and a real sample's impurities, voids and surfaces are left out.", "known_error": "It narrowly missed our bar on 93 measured amorphous metals with under 40% of Mn, Fe and Co. It was about 10% low on average, and the root-mean-square error of the logarithm was 26% (32% among films), against 53% for one constant. By a split made afterwards, the 71 that are based on transition metals give 21% against 28%, with 83% of clearly different pairs in the right order, where our bar is 85%. All ten that measure over 300 µΩ cm came out at 0.4 to 0.7 of that. Only one of the 93 held nitrogen, and none was a boride or phosphide of an early transition metal.", "at_300_k_microohm_cm": 141.0, "at_other_broadenings_microohm_cm": {"0.05 eV": 146.0, "0.2 eV": 138.0, "0.4 eV": 131.0}, "notes_on_the_results": {"cautions": ["Among the checked alloys that were calculated at 100 to 200 µΩ cm, one constant did as well as this method (22%), so a small difference from another such alloy may not be real."]}}, "density_of_states": {"method": "Our sums over the same levels, in r²SCAN without spin, by our plane-wave PAW DFT code, each broadened by exp(−x²/s²) with s = 0.15 eV, and counting both spins.", "known_error": "It wasn't checked against measurements. A measured Sommerfeld coefficient is larger than the bare one, by the electrons' coupling to vibrations and spins.", "at_the_fermi_level_per_ev_and_atom": 0.75}, "run_times": ["r²SCAN ground state and Kubo–Greenwood sums in our DFT code (100 atoms): 253 s on 16 vCPUs (AMD EPYC)."]}